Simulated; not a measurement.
{"step": "Rh(CH2CHCH2)3* → Rh(CH2CHCH2)2* + CH2CHCH2*", "face": "Rh(211)", "about": "Part of a network of reactions for the thermal atomic layer deposition of Rh on itself. The slab was cut from the crystal at rev-vdW-DF2's lattice (a = 3.811 Å), and is 8.4 Å thick, with its lowest 50% of atoms held. It has (111) terraces three atoms wide, between (100) steps. In rev-vdW-DF2's tests of this slab with Cl, CO and an adatom, a finer k-mesh than the energies' moved an energy of adsorption by up to 0.02 eV (1.3%), a wider cell (where the site was the same) by 0.006 eV (0.4%), and more held layers by 0.03 eV (1.7%), where the percentages are of those energies' mean size. The clean slab has no moment in rev-vdW-DF2, but r²SCAN+rVV10 has a magnetic state that is 2 meV an atom lower, which isn't used.", "method": "Plane-wave PAW DFT in our DFT code. rev-vdW-DF2 made the structures and vibrations, from starts that learned potentials proposed, and r²SCAN+rVV10, optB88-vdW and RPBE are single points on those structures. optB88-vdW is close kin to rev-vdW-DF2, so their agreement shows little, and RPBE has no dispersion, so it binds large fragments too weakly. A star marks what is adsorbed. Each fragment is alone in its cell on a clean face, where a film that grows is crowded and rough. Energies are electronic, with no zero-point energy unless they say so. The slab is Rh120, with its lowest 60 atoms held, in a cell of 1.78 nm² by 25 Å, with a dipole correction. Its k-mesh is 2×2 shifted for structures and 2×2 shifted for energies, which are extrapolated from a Gaussian smearing of 0.2 eV. Each energy had a search for lower electronic states. rev-vdW-DF2's also tested for a magnet, and the other methods have spin only where it found one. Wavenumbers are with the slab held still, so by the reduced mass the stretch of a bond to one of its atoms is too low, by up to about half where that atom is much the lighter. Reactants and products are each at their lowest found, and apart, from runs that aren't among those timed here. For a metal complex that any cycle doses, a whole silane, H2, O2, O3 and N2O, that is only among the forms in which it lands from the gas. Free molecules and solids were relaxed in rev-vdW-DF2 too, in cells and meshes of their own, and each method has one cutoff for them and the slab. Atoms count as bonded within 1.22 times the sum of their covalent radii plus 0.1 Å, and hollows of different stacking aren't told apart.", "search": "The learned potential PET-MAD began 32 scans, and refined the lowest, which it also tried at 24 other places. Another learned potential climbed from 32 copies of the lowest tops. DFT tried 4 of the lowest paths, and a lower one may exist. Moves between sites and conformers are taken to be faster than the step. One calculator jumped between all these structures, which is the likely cause of any warning on its trajectory's energy.", "known_errors": ["Against 15 barriers of small molecules on Ru, Rh, Ir and NiAl, derived from measurements (three are those of functionals that match molecular beams, one of them RPBE), the mean absolute error was 0.41 eV (46% of the mean size) in rev-vdW-DF2, 0.50 (55%) in r²SCAN+rVV10, 0.35 (39%) in optB88-vdW and 0.16 (18%) in RPBE. On average rev-vdW-DF2 put the 7 from the gas 0.56 eV (77%) too low, the 5 splittings on the surface 0.29 eV (31%) too low and the 3 recombinations 0.28 eV (22%) too high. In rev-vdW-DF2, 29 differences between them of over 0.2 eV (0.87 on average) were 58% off, and 86% had the right sign. So rev-vdW-DF2 missed our pass mark (0.2 eV and 25%, with differences under 50% off and 85% right in sign). RPBE met it. Trends between faces are barely tested. No measured case had a halogen, a precursor or a large ligand, or was on Mo or a silicide.", "In all 26 whole reactions that were checked against tabulated enthalpies (of metal halides, carbonyls and RuO₄), all four methods put the way from the gaseous precursor to the film too far uphill, by a mean 1.6 to 1.9 eV a molecule (47% to 57% of the mean size). Their spread doesn't show this error, and how it's shared among the steps is unknown.", "A random 162 steps were searched again on PET-MAD alone, about three times as hard and from another seed. In rev-vdW-DF2 its top was over 0.1 eV lower (about 14% of a typical barrier) in 24, and that much higher in 11. Only 10 of the lower ones were converged saddles that lead to the products, and those were at most 0.5 eV lower.", "As a test of the program alone, VASP made r²SCAN+rVV10 single points on the same structures for 1099 steps of smaller fragments without spin. Its barriers differed from our DFT code's by a mean 0.004 eV (0.6% of their mean size), and by at most 0.03."], "outcome": "The top is a saddle that was converged on DFT's forces, with a negative curvature along its mode. DFT relaxations from its two sides gave the structures before and after it. Those could stop at 0.05 eV/Å, so either may be a shelf and no true minimum. It's the highest point of a path of several stages, not all of which DFT followed. The reactants are still whole on both sides of this saddle, so it only changes how they're bound. A further search went on from there towards the products, and its top lies 0.22 eV lower in rev-vdW-DF2.", "top_above_the_free_molecule_eV": {"rev-vdW-DF2": -4.11, "r²SCAN+rVV10": -4.77, "optB88-vdW": -3.97, "RPBE": -1.38, "range": "3.39 eV, 95% of their mean size (0.80 eV without RPBE)", "signs": "agree"}, "reaction_energy_eV": {"rev-vdW-DF2": -1.31, "r²SCAN+rVV10": -1.36, "optB88-vdW": -1.34, "RPBE": -1.5, "range": "0.19 eV, 14% of their mean size (0.05 eV without RPBE)", "signs": "agree"}, "in_rev-vdW-DF2": {"apart": {"Rh(CH2CHCH2)3*": "Rh to 5 Rh; C to 1 Rh (×3); C to 2 Rh (×3); H to 1 Rh (×2)", "Rh(CH2CHCH2)2*": "Rh to 5 Rh; C to 2 Rh (×2); H to 1 Rh (×2); C to 1 Rh", "CH2CHCH2*": "C to 1 Rh (×2); C to 2 Rh"}, "along_the_path": {"before": {"eV_against_the_top_on_the_structures_mesh": -0.09, "parting_Rh1–C18_Å": 2.18, "bonded": "Rh to 5 Rh; C to 1 Rh (×4); C to 2 Rh (×2); H to 1 Rh"}, "top": {"eV_against_the_top_on_the_structures_mesh": 0.0, "parting_Rh1–C18_Å": 2.16, "bonded": "Rh to 5 Rh; C to 1 Rh (×5); C to 2 Rh"}, "after": {"eV_against_the_top_on_the_structures_mesh": -0.21, "parting_Rh1–C18_Å": 2.17, "bonded": "Rh to 5 Rh; C to 1 Rh (×4); C to 2 Rh (×2); H to 1 Rh"}}, "at_the_top": {"bonds_to_the_slab_Å": {"Rh1–Rh(s)": [2.69, 2.72, 2.72, 2.73, 2.74], "C5–Rh(s)": [2.26], "C7–Rh(s)": [2.16, 2.2], "C10–Rh(s)": [2.06], "C13–Rh(s)": [2.25], "C21–Rh(s)": [2.25], "C23–Rh(s)": [2.17]}, "own_bonds_Å": {"Rh1–C2": 2.13, "C2–C5": 1.46, "C5–C7": 1.46, "C10–C13": 1.45, "Rh1–C15": 2.1, "C13–C15": 1.48, "Rh1–C18": 2.16, "C18–C21": 1.45, "C21–C23": 1.42}, "bader_charge_e": -0.28, "bader_charges_e": {"Rh1": 0.29, "C2": -0.08, "C5": -0.07, "C7": -0.24, "C10": -0.12, "C13": -0.09, "C15": -0.08, "C18": -0.07, "C21": -0.07, "C23": -0.14}, "work_function_eV": {"clean": 5.14, "with_it": 4.45}, "d_band_centre_of_the_bonded_atoms_when_clean_eV": -1.7, "largest_move_of_a_slab_atom_Å": 0.26, "wavenumbers_cm-1": "91i 66 85 102 126 132 143 163 194 197 209 212 281 298 303 331 346 356 369 411 413 457 482 508 566 634 684 692 694 752 806 859 877 891 903 910 917 924 935 950 974 988 1011 1026 1055 1125 1135 1166 1177 1186 1202 1299 1307 1356 1361 1382 1398 1403 1423 1456 2680 2733 2882 2900 2932 2941 2954 2958 2992 2996 3011 3017 3034 3048 3064", "structure_Å": "Rh1 0.00 0.00 1.01; C2 1.51 0.85 2.25; H3 1.50 1.95 2.15; H4 1.27 0.53 3.28; C5 2.71 0.19 1.74; H6 2.75 -0.88 2.00; C7 4.04 0.79 1.66; H8 4.17 1.82 2.09; H9 4.87 0.15 2.06; C10 -0.65 -4.16 1.94; H11 -1.34 -4.77 2.53; H12 0.40 -4.48 1.99; C13 -0.88 -2.72 1.96; H14 -1.78 -2.43 2.52; C15 0.28 -1.81 2.04; H16 0.47 -1.50 3.09; H17 1.18 -2.28 1.60; C18 -1.23 0.41 2.74; H19 -1.89 -0.44 2.95; H20 -0.56 0.61 3.58; C21 -1.92 1.57 2.22; H22 -1.38 2.52 2.23; C23 -3.32 1.61 1.94; H24 -3.81 2.59 1.94; H25 -3.97 0.79 2.27; Rh(s) -0.11 1.31 -1.37; Rh(s) 0.41 -1.35 -1.34; Rh(s) 2.25 0.36 -0.47; Rh(s) -1.79 -1.85 0.10; Rh(s) -2.37 0.91 0.12; Rh(s) 4.15 2.19 0.03; Rh(s) 4.77 -0.47 0.01; Rh(s) -1.32 -4.46 0.01"}}, "notes": ["Whatever has over nine atoms other than H is in a wider cell than the rest. Each energy is taken against its own cell's clean slab."], "doubts": ["Some of these results are doubtful; see the notes after them."], "notes_on_the_results": {"doubts": ["On PET-MAD the molecule broke as it landed in 13 of 112 tries, so it probably also has a faster way to split than this one."]}, "run_times": ["a search for a fragment's poses with the learned potential PET-MAD (145 atoms): 4,305 s on 16 vCPUs (Intel Xeon).", "a search for a step's saddles with the learned potential PET-MAD, 2 runs (145 atoms): 3,404 to 4,449 s each on 16 vCPUs (AMD EPYC, Intel Xeon).", "rev-vdW-DF2 search for a saddle and its ends in our DFT code, with the learned potential PET-MAD choosing the steps, 3 runs (145 atoms): 568 to 8,533 s each on 16 vCPUs (AMD EPYC, Intel Xeon).", "rev-vdW-DF2 relaxation of a slab in our DFT code (120 atoms): 124 s on 16 vCPUs (AMD EPYC).", "rev-vdW-DF2 single point on a slab in our DFT code, with a search for lower electronic states, 3 runs (120 to 145 atoms): 351 to 678 s each on 16 vCPUs (AMD EPYC, Intel Xeon).", "r²SCAN+rVV10 single point on a slab in our DFT code, with a search for lower electronic states, 2 runs (120 to 145 atoms): 295 to 398 s each on 16 vCPUs (AMD EPYC).", "optB88-vdW single point on a slab in our DFT code, with a search for lower electronic states, 2 runs (120 to 145 atoms): 85 to 124 s each on 16 vCPUs (AMD EPYC).", "RPBE single point on a slab in our DFT code, with a search for lower electronic states, 2 runs (120 to 145 atoms): 75 to 174 s each on 16 vCPUs (AMD EPYC, Intel Xeon).", "searches for saddles and their ends with a learned potential, and not DFT (145 atoms): 52 s on one shared H100.", "rev-vdW-DF2 force constants of an adsorbate by finite differences in our DFT code, 5 runs (145 atoms): 1,416 to 3,192 s each on 16 vCPUs (AMD EPYC, Intel Xeon)."]}